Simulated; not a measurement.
{"property": "XPS core-level shifts at a defect", "host": "diamond", "formula": "C", "space_group": "Fd-3m", "defect": "N on a site of C next to Si on a site of C", "symbol": "N_C–Si_C(+1)", "charge": 1, "series": ["Core-level shifts of Si in diamond", "Core-level shifts of N in diamond", "Core-level shifts of the host's atoms around a guest on a site of C next to Si on a site of C in diamond"], "method": "Every value is calculated by DFT, and not measured, in the plane-wave PAW program VASP 6.6.1. The cell has 216 sites, on a lattice from r²SCAN in our DFT code, with one mean-value k-point, a cutoff of 410 eV and the PAW files C, N and Si_GW. The start is the lowest state of this charge in an earlier search of many sites, shapes and spins, in r²SCAN and HSE06. Its relaxation is in the meta-GGA r²SCAN, as a closed shell. That state's bonds, charges and core levels are used to choose at most three atoms, within 5.5 Å of the defect. On that structure, r²SCAN, the screened hybrid HSE06 and the GGA PBEsol give each one's binding energy as the difference of two total energies (ΔSCF), without and with a whole core hole. Its electron leaves the cell, the valence electrons relax, and the atoms and the other core electrons are held. The hole has no spin, and there is no spin–orbit coupling. Such an energy holds a constant of the PAW file, so only its shift is given, from a reference in the same supercell. Our own code aligns each cell with the perfect one by its far atoms' core levels, and takes out the potential of a charged defect's images, as Kumagai and Oba's point charges (Phys. Rev. B 89, 195205) in the crystal's calculated static permittivity. The warm-ups start from neutral atoms' density, which in a charged cell draws a harmless warning from VASP's mixer (BRMIX).", "definitions": "A positive shift is to a higher binding energy. It's that between two peaks of one sample, with one Fermi level, in the limit of few defects. A defect that moves the Fermi level also moves all the peaks together, which isn't counted. A charged defect's own potential is counted, with no screening by free carriers or by a nearby defect of the other sign. The initial-state part is from the Kohn–Sham core level in the ground state, and the screening part is the rest, which is negative where the electrons screen the hole better than at the reference. The final state is the one that an SCF with a closed shell reached, and there are no satellites, widths or intensities. Few atoms lie beside a dilute defect, so a shift doesn't show that its peak could be seen. A small v is a vacancy.", "lab_check": "This method missed its lab check, whose mark was a mean miss of 25%. On 36 shifts of a host's atom with one or two known bonds changed, r²SCAN's mean miss was 0.63 eV, or 56% of the measured shifts' mean size (59% in HSE06 and 52% in PBEsol). Of the 34 that were measured at 0.3 eV or more, it gave 33 the right sign and 1 almost no shift, but it gave the smaller shift of Si–H in silicon the wrong sign. All are lines of O, C, Si, Ge or As, so no metal's line was checked, and none was measured at a lone defect in a bulk crystal. They are of the same bond at a surface, at an interface or in a film, where its strain, screening and charge differ. Our shift was too large in 13 of the 14 where our defect was charged (mostly O–H), and too small in 15 of the 22 where it was neutral. On 6 shifts between two forms of a guest, mostly in heavily doped or implanted samples, r²SCAN's mean miss was 2.55 eV (89%), with every sign right. Most of that miss is from two shifts in SiO₂ between forms of opposite charge, which it made about 2.5 times too large.", "known_error": "In our tests in r²SCAN, a cell about twice as large moved 35 shifts at 16 charged defects by a mean 0.02 eV (1.5% of their mean size) and at most 0.08, and 12 shifts at 6 neutral ones by a mean 0.04 eV (6%) and at most 0.15, at a deep defect in silicon. A cutoff of 600 eV with harder PAW files for the light elements moved 20 shifts by a mean 0.01 eV (0.7%). Like atoms' core levels in the perfect cells differ by up to 0.04 eV, and mostly by under 0.01, so a shift of under 0.1 eV means little. Searching 61 defects again, with three times the random moves, found a lower state at 7 of their 183 stable charges (4%).", "notes": ["With one k-point, atoms that should be alike beside a deep defect in silicon can differ in their places and shifts, and the most shifted of them is the one given. This host has shown the same error.", "In our tests on a few gas molecules, the frozen core of this PAW file for Si made Si 2p shifts about 10% larger than all-electron ΔSCF's in PySCF with bonds to F or Cl, and about 20% with bonds to O."], "lines": [{"line": "Si 2p", "atom": "Si1", "which": "the defect's own Si", "neighbours_in_r²SCAN": "1 N at 1.72 Å and 3 C at 1.72 Å", "against": "the line of Si_C(0) in the same crystal", "shift_eV": {"r²SCAN": 1.93, "HSE06": 1.96, "PBEsol": 1.88}, "agreement_between_methods": "The three methods agree on the sign. They span 0.08 eV, or 4% of their mean size.", "parts_in_r²SCAN_eV": {"initial_state": 1.86, "screening": 0.07}, "alignment_and_images_included_in_r²SCAN_eV": 0.63, "reference_sites_in_r²SCAN": [{"neighbours": "4 C at 1.72 Å"}]}, {"line": "N 1s", "atom": "N2", "which": "the defect's own N", "neighbours_in_r²SCAN": "3 C at 1.54 Å and 1 Si at 1.72 Å", "against": "the line of N_C(+1) in the same crystal", "shift_eV": {"r²SCAN": -0.77, "HSE06": -0.83, "PBEsol": -0.79}, "agreement_between_methods": "The three methods agree on the sign. They span 0.06 eV, or 8% of their mean size.", "parts_in_r²SCAN_eV": {"initial_state": -1.08, "screening": 0.31}, "alignment_and_images_included_in_r²SCAN_eV": 0.08, "reference_sites_in_r²SCAN": [{"neighbours": "4 C at 1.56 Å"}]}, {"line": "C 1s", "atom": "C4", "which": "the C whose bonds the defect changes most, or one of several such, which is on or near a site of its own, 1.5 Å from the nearest part of the defect", "neighbours_in_r²SCAN": "3 C at 1.52 to 1.55 Å and 1 N at 1.54 Å", "against": "the line of C in the perfect crystal", "shift_eV": {"r²SCAN": 2.24, "HSE06": 2.32, "PBEsol": 2.19}, "agreement_between_methods": "The three methods agree on the sign. They span 0.13 eV, or 6% of their mean size.", "parts_in_r²SCAN_eV": {"initial_state": 2.29, "screening": -0.05}, "alignment_and_images_included_in_r²SCAN_eV": 0.71, "reference_sites_in_r²SCAN": [{"neighbours": "4 C at 1.54 Å"}]}], "structure_in_r²SCAN": {"shape": "One Si lies on a 4-fold site of C, with 1 N at 1.72 Å and 3 C at 1.72 Å. One N lies on a 4-fold site of C, with 3 C at 1.54 Å and 1 Si at 1.72 Å. Those two atoms are 1.72 Å apart.", "largest_force_eV_per_Å": 0.02, "triplet_above_the_closed_shell_at_this_structure_and_k_point_eV": 4.48, "nearest_and_most_shifted_atoms": {"columns": "atom, x, y and z (Å from the defect's middle), and initial-state shift (eV; C 1s, N 1s and Si 2p) from its own site in the perfect crystal, or for one of the defect's own atoms from its reference", "rows": ["Si1 0.496 -0.496 0.496 +1.86", "N2 -0.496 0.496 -0.496 -1.08", "C3 -1.331 -0.485 -1.331 +2.29", "C4 0.485 1.332 -1.331 +2.29", "C5 -1.332 1.332 0.486 +2.29", "C6 -0.517 -1.475 1.475 -0.34", "C7 1.475 0.518 1.475 -0.34", "C8 1.475 -1.475 -0.518 -0.33", "C9 -2.202 0.408 -2.202 +0.91", "C10 -0.408 2.202 -2.202 +0.91", "C11 -2.202 2.202 -0.408 +0.91", "C12 -2.192 -1.378 -0.396 +1.06", "C13 -2.192 0.396 1.378 +1.06", "C14 1.378 2.192 -0.396 +1.06", "C15 -0.396 2.192 1.378 +1.06", "C16 -0.395 -1.378 -2.192 +1.06", "C17 1.379 0.396 -2.192 +1.06"]}, "references": {"N_C(+1)": "One N lies on a 4-fold site of C, with 4 C at 1.56 Å.", "Si_C(0)": "One Si lies on a 4-fold site of C, with 4 C at 1.72 Å."}, "primitive_cell_Å": ["0.0000 1.7799 -1.7799", "-1.7799 -1.7799 0.0000", "0.0000 1.7799 1.7799"], "supercell_matrix": [[-3, 0, 3], [-3, 0, -3], [-3, -6, -3]], "nearest_image_Å": 10.7}, "run_times": ["r²SCAN relaxation in VASP, with core levels and a triplet's single point, 2 runs (216 atoms): 276 to 468 s each on 16 vCPUs (AMD EPYC).", "r²SCAN relaxation of the perfect cell in VASP, with core levels and Bader charges (216 atoms): 156 s on 16 vCPUs (AMD EPYC).", "r²SCAN relaxation in VASP, with core levels, a triplet's single point and Bader charges (216 atoms): 265 s on 16 vCPUs (AMD EPYC).", "r²SCAN single point in VASP, and its Bader charges in critic2 (216 atoms): 141 s on 16 vCPUs (AMD EPYC).", "r²SCAN single points without a core hole and with each, in VASP, from a semilocal warm-up, 4 runs (216 atoms): 120 to 404 s each on 16 vCPUs (AMD EPYC).", "HSE06 single point without a core hole, in VASP, from a semilocal warm-up, 4 runs (216 atoms): 224 to 464 s each on 16 vCPUs (AMD EPYC, Intel Xeon).", "HSE06 single point with a core hole, in VASP, from a semilocal warm-up, 6 runs (216 atoms): 263 to 407 s each on 16 vCPUs (AMD EPYC, Intel Xeon).", "PBEsol single points without a core hole and with each, in VASP, from a semilocal warm-up, 4 runs (216 atoms): 136 to 228 s each on 16 vCPUs (AMD EPYC, Intel Xeon).", "PBEsol single point without a core hole, in VASP, from a semilocal warm-up (216 atoms): 80 s on 16 vCPUs (AMD EPYC)."]}